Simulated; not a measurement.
{"formula": "Cs2Rb3InBr6", "space_group": "C2/m", "property": "spin–orbit splittings at the band edges", "method": {"name": "r²SCAN with spin–orbit coupling", "program": "dft", "known_error": "In our tests on 11 semiconductors with no atom heavier than tellurium, r²SCAN's split-off energies were typically 5% under the measured ones (in Carrier and Wei, arXiv:cond-mat/0403409), while its gaps are usually too narrow, and its spin splittings have had only one test against measurement (Sakano et al., arXiv:1205.3005)."}, "notes": ["The bands, and so the gap, were made self-consistent with spin–orbit coupling, with no atom moved.", "The crystal has an inversion, which with time reversal keeps every level twofold, so no band's spins are split.", "Coordinates of k are in the reciprocal axes of the conventional cell.", "The remaining notes are on the crystal's structure and ground state.", "The gap of a halide in r²SCAN+rVV10 is typically 25 to 35% too narrow, by our tests."], "values": {"r²SCAN_gap_without_the_coupling_eV": 3.61, "r²SCAN_gap_with_the_coupling_eV": 3.57, "valence_top_at": "near k = (0.98, 0.27, 0)", "conduction_bottom_at": "zone-boundary point k = (0, 0, 0.5)", "valence_spin_splitting_meV": 0, "valence_spin_splitting_coefficient_α_eV_Å": 0, "conduction_spin_splitting_meV": 0, "conduction_spin_splitting_coefficient_α_eV_Å": 0}, "structure": {"cell": {"a": 21.387, "b": 4.889, "c": 9.83, "beta": 103.87}, "sites": [["Cs", "4i", 0.3355, 0, 0.1704], ["Rb", "2a", 0, 0, 0], ["Rb", "4i", 0.332, 0, 0.6643], ["In", "2c", 0, 0, 0.5], ["Br", "4i", 0.1633, 0, 0.093], ["Br", "4i", 0.1628, 0, 0.5693], ["Br", "4i", 0.4949, 0, 0.7395]], "relaxed_in": "r²SCAN+rVV10", "starting_structure": "a calculated one from the Alexandria database"}, "ground_state": {"method": "r²SCAN+rVV10", "program": "dft", "energy_above_hull_meV_per_atom": 45, "magnetic_order": "none"}, "notes_on_the_results": {"notes": ["Without the coupling, neither edge is a threefold level that lies clear of the other bands, so no split-off energy is given."]}, "run_times": {"this_property": ["r²SCAN single point (12 atoms, 24 k-points): 15 s on 4 vCPUs (Intel Xeon).", "r²SCAN single point (12 atoms, 96 k-points): 9 s on 16 vCPUs (Intel Xeon).", "r²SCAN single point with band energies, 3 runs (12 atoms, 24 k-points): from 10 s (bands at 62 k-points) to 13 s (bands at 60 k-points) on 16 vCPUs (Intel Xeon), summing to 34 s.", "r²SCAN+SOC single point with band energies (12 atoms, 24 k-points, with a search for the band edges over many further k-points): 20 s on 16 vCPUs (Intel Xeon).", "Together these used 18 vCPU-minutes."]}}